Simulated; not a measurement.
{"formula": "Ca2SiO4", "space_group": "P2_1/c", "property": "lattice thermal conductivity", "of": {"temperature_K": 600}, "method": {"name": "the phonons' Boltzmann equation with three-phonon, four-phonon and isotope scattering, and wave-like tunnelling between branches, on forces from r²SCAN", "program": "The DFT code, phono3py 4.13 and FourPhonon 1.3, with our own scripts for the force constants", "known_error": "In our test of r²SCAN near 300 K on 7 crystals with such strongly damped phonons, it was typically a factor of 1.4 from the measured value, and mostly too low."}, "notes": ["The crystal is taken as perfectly ordered, and any mixing of its elements on one kind of site, as in a solid solution, would usually lower the conductivity, and greatly if their masses differ widely.", "The conductivity is a mean over directions, for the perfect lattice as it is at 0 K, whether or not that survives to this temperature.", "The force constants were fitted to the forces in 70 randomly displaced supercells, with Born charges found by perturbation theory with r²SCAN.", "The strongest bonds set the cubic forces' share, which says little of a loosely held atom.", "The carriers' medians are weighted by the heat that each mode carries, and that of the free path needn't be the product of the other two. These medians follow whichever modes still carry the heat, so more scattering can raise them.", "Branches are counted from the lowest at each wavevector.", "The phonons' mesh has 225 wavevectors, and a listed mode's share of the heat is that of all its equivalent wavevectors together. The modes nearest Γ also stand for the longer waves that the mesh misses, so their shares, and those of the lowest frequencies, depend on the mesh.", "Tunnelling between branches is in the conductivity, and is left out of the shares of the heat and of the medians.", "An element's sites are numbered in the order in which the structure lists them.", "Wavevectors q are in the reciprocal axes of the conventional cell.", "The remaining notes are on the crystal's structure and ground state.", "A crystal with this formula and space group has been made, but this one began from another, predicted structure, and needn't have the same arrangement of atoms.", "The gap in r²SCAN is typically 20 to 30% too narrow, by our tests."], "caution": "Some of these results are doubtful; see the notes after them.", "structure": {"cell": {"a": 5.721, "b": 8.221, "c": 9.109, "beta": 118.4}, "sites": [["Ca", "4e", 0.0832, 0.1573, 0.3729], ["Ca", "4e", 0.3524, 0.0124, 0.1357], ["Si", "4e", 0.2573, 0.694, 0.9625], ["O", "4e", 0.0152, 0.6802, 0.4344], ["O", "4e", 0.1691, 0.6037, 0.7863], ["O", "4e", 0.2877, 0.5611, 0.1034], ["O", "4e", 0.4759, 0.1936, 0.9771]], "relaxed_in": "r²SCAN", "starting_structure": "a calculated one from the Materials Project"}, "values": {"conductivity_W_per_m_K": 2.3, "conductivity_by_axis_W_per_m_K": {"a": 2.5, "b": 2.1, "c": 2.4}, "principal_conductivities_W_per_m_K": [2.1, 2.1, 2.6], "isotopically_pure_conductivity_W_per_m_K": 2.3, "conductivity_in_100_nm_grains_W_per_m_K": 2.0, "conductivity_by_axis_within_one_100_nm_grain_W_per_m_K": {"a": 2.2, "b": 1.9, "c": 2.1}, "frequency_below_which_heat_is_carried_in_100_nm_grains_cm-1": {"50%": 78, "90%": 299}, "percent_of_heat_by_the_lowest_three_branches_in_100_nm_grains": 65, "lattice_thermal_diffusivity_mm2_per_s": 0.82, "isochoric_heat_capacity_MJ_per_m3_K": 2.77, "heat_carriers": {"median_free_path_nm": 10, "median_speed_km_per_s": 3.5, "median_lifetime_ps": 2.4, "percent_of_heat_capacity_that_carries_half_the_heat": 0.63}, "frequency_below_which_heat_is_carried_cm-1": {"50%": 73, "90%": 258}, "percent_of_heat_by_frequency_cm-1": {"0 to 100": 68, "100 to 200": 19, "200 to 300": 5, "300 to 400": 3, "400 to 500": 1, "500 to 600": 1, "over 600": 5}, "percent_of_heat_by_branch": {"1": 24, "2": 23, "3": 23, "4": 3, "5": 2, "6": 3, "7 to 84": 23}, "modes_that_carry_the_most_heat": [{"branch": 3, "at": "q = (1/9, 0, −1/5)", "equivalent_wavevectors": 2, "frequency_cm-1": 63, "speed_km_per_s": 7.5, "lifetime_ps": 5.3, "percent_of_heat": 3.3}, {"branch": 3, "at": "q = (1/9, 0, 0)", "equivalent_wavevectors": 2, "frequency_cm-1": 51, "speed_km_per_s": 6.7, "lifetime_ps": 7.1, "percent_of_heat": 3.2}, {"branch": 3, "at": "q = (0, 1/5, 0)", "equivalent_wavevectors": 2, "frequency_cm-1": 56, "speed_km_per_s": 6.5, "lifetime_ps": 5.9, "percent_of_heat": 3.2}, {"branch": 1, "at": "q = (1/9, 1/5, 0)", "equivalent_wavevectors": 4, "frequency_cm-1": 37, "speed_km_per_s": 3.5, "lifetime_ps": 10, "percent_of_heat": 2.5}, {"branch": 3, "at": "q = (0, 0, 1/5)", "equivalent_wavevectors": 2, "frequency_cm-1": 54, "speed_km_per_s": 6.3, "lifetime_ps": 5.1, "percent_of_heat": 2.3}, {"branch": 3, "at": "q = (1/9, 1/5, 0)", "equivalent_wavevectors": 4, "frequency_cm-1": 77, "speed_km_per_s": 6.5, "lifetime_ps": 2.7, "percent_of_heat": 2.2}, {"branch": 3, "at": "q = (1/9, 1/5, −1/5)", "equivalent_wavevectors": 4, "frequency_cm-1": 84, "speed_km_per_s": 6.7, "lifetime_ps": 2.4, "percent_of_heat": 2.1}, {"branch": 2, "at": "q = (1/9, 0, 0)", "equivalent_wavevectors": 2, "frequency_cm-1": 29, "speed_km_per_s": 4.0, "lifetime_ps": 12, "percent_of_heat": 1.9}], "heat_capacity_weighted_anharmonic_linewidth_percent_of_frequency": 4.3, "cubic_forces_at_classical_thermal_displacements_percent_of_harmonic": 21, "four_phonon_percent_of_heat_carrying_phonons_scattering": 13, "tunnelling_percent_of_conductivity": 31}, "ground_state": {"method": "r²SCAN", "program": "dft", "energy_above_hull_meV_per_atom": 7, "magnetic_order": "none"}, "notes_on_the_results": {"notes": ["The direction of the lowest principal value lies 24° from the normal to a and b.", "The conductivity would be 14% higher without four-phonon scattering, and unchanged in the relaxation-time approximation.", "Our own correction for the longest sound waves, which phono3py's mesh samples poorly, gives 12% of the conductivity.", "The grains' walls are taken to scatter every phonon. The conductivity in grains includes 0.71 W/(m K) of tunnelling, which was calculated again with the walls' scattering added to the modes' widths. The values by axis within one grain include tunnelling.", "Tunnelling isn't calculated again for the mean values without four-phonon scattering and with one isotope of each element, but is held at 0.70 W/(m K).", "By the fitted force constants, the lowest optical mode at Γ is 111 cm⁻¹, with 42% of its kinetic energy on Ca (33% on Ca1), 41% on O (17% on O4 and 12% on O1) and 17% on Si; and the lowest mode of the waves that double the cell, at q = (0, 1/2, 0), is 71 cm⁻¹, with 48% of its kinetic energy on Ca (27% on Ca1 and 21% on Ca2), 37% on O (12% on O4) and 16% on Si. A mode can be low because its atoms are heavy, so these shares needn't show which atom is held most loosely.", "At 600 K its phonons are strongly damped. Heat then also shifts their frequencies, which is left out, and can change the value by a third or more.", "A separate calculation of its harmonic spectrum, by frozen waves, found no imaginary mode at its own wavevectors.", "The remaining notes are on the crystal's structure and ground state.", "The crystal lies 7 meV per atom above another structure of this formula, a measured one (COD 9014595) in space group Pnma."]}, "run_times": {"this_property": ["Drawing of randomly displaced supercells: 3 s on 4 vCPUs (AMD EPYC).", "r²SCAN single point, 74 runs: from 7 s (112 atoms, 2 k-points) to 46 s (140 atoms, 2×2×2 k-mesh) on 16 vCPUs (AMD EPYC), summing to 21 min.", "r²SCAN DFPT permittivity and Born charges with their ground state (28 atoms, 24 k-points, further k-points of its own for the field's response): 20 s on 16 vCPUs (AMD EPYC).", "phono3py and FourPhonon, phonon Boltzmann transport with three-phonon scattering and randomly sampled four-phonon processes, after a fit of force constants to given forces (28 atoms, 225 three-phonon q-points): 7.2 min on 16 vCPUs (Intel Xeon).", "Together these used 7.6 vCPU-hours."]}}